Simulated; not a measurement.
{"formula": "Ba3Ga2N4", "space_group": "C2/c", "property": "spin–orbit splittings at the band edges", "method": {"name": "r²SCAN with spin–orbit coupling", "program": "dft", "known_error": "In our tests on 11 semiconductors with no atom heavier than tellurium, r²SCAN's split-off energies were typically 5% under the measured ones (in Carrier and Wei, arXiv:cond-mat/0403409), while its gaps are usually too narrow, and its spin splittings have had only one test against measurement (Sakano et al., arXiv:1205.3005)."}, "notes": ["The bands, and so the gap, were made self-consistent with spin–orbit coupling, with no atom moved.", "The crystal has an inversion, which with time reversal keeps every level twofold, so no band's spins are split.", "Coordinates of k are in the reciprocal axes of the conventional cell.", "The remaining notes are on the crystal's structure and ground state.", "The gap in r²SCAN is typically 20 to 30% too narrow, by our tests."], "caution": "The crystal's structure or ground state is in some doubt; see the notes after the results.", "structure": {"cell": {"a": 12.019, "b": 9.069, "c": 5.94, "beta": 92.98}, "sites": [["Ba", "4e", 0, 0.1056, 0.25], ["Ba", "8f", 0.1267, 0.3654, 0.5727], ["Ga", "8f", 0.2081, 0.1181, 0.9289], ["N", "8f", 0.134, 0.3064, 0.0257], ["N", "8f", 0.1751, 0.0653, 0.6054]], "relaxed_in": "r²SCAN", "starting_structure": "a calculated one from the Alexandria database"}, "values": {"r²SCAN_gap_without_the_coupling_eV": 1.83, "r²SCAN_gap_with_the_coupling_eV": 1.83, "valence_top_at": "near k = (0.33, 0, −0.5)", "conduction_bottom_at": "Γ", "valence_spin_splitting_meV": 0, "valence_spin_splitting_coefficient_α_eV_Å": 0, "conduction_spin_splitting_meV": 0, "conduction_spin_splitting_coefficient_α_eV_Å": 0}, "ground_state": {"method": "r²SCAN", "program": "dft", "energy_above_hull_meV_per_atom": 65, "magnetic_order": "none"}, "notes_on_the_results": {"notes": ["Without the coupling, neither edge is a threefold level that lies clear of the other bands, so no split-off energy is given.", "The remaining notes are on the crystal's structure and ground state.", "The crystal lies 65 meV per atom above another structure of this formula, a measured one (COD 1005032) in space group Pnna."]}, "run_times": {"this_property": ["r²SCAN+SOC single point with band energies (18 atoms, 30 k-points, with a search for the band edges over many further k-points): 23 s on 16 vCPUs (AMD EPYC)."]}}